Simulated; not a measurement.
{"series": "The ions of Rh(hfac)(CO)ₙ, in the gas", "what_changes": "the number of CO ligands, n", "about": "These values are gathered from the members' own records, and the series may have further members that aren't given here. A pair of members is compared in the methods that have both. The methods disagree on it if two put it in opposite orders, each by more than any stated margin, and it's otherwise too close to tell if one is within that margin. Signs are counted likewise. A percentage is null where the mean size is within the margin. Agreement between methods doesn't show that they're right.", "quantities": [{"quantity": "the vertical ionisation energy, in eV", "methods_and_checks": ["Single points in PySCF, in a triple-zeta basis with diffuse functions (quadruple zeta for CCSD(T)), on ωB97X-D3(BJ) structures, with a shared spin–orbit shift and, unless the value is vertical, zero-point energy. A member may never have been made. The check that follows covers only the members that are marked as within it. On 24 measured vertical ionisation energies of transition metals' compounds (d⁰ and d¹⁰ halides and oxides, metallocenes and two carbonyls), ωB97M-V is off by a mean of 0.22 eV (2.3%), which passes the limit of 5% that was set beforehand, as do its trends."], "members": [{"member": "Rh(hfac)", "note": "The singlet of Rh(hfac) lies too close to its triplet to be sure of its spin.", "ωB97M-V": 8.71, "PBE0-D3(BJ)": 8.59, "r²SCAN-D4": 8.3, "B2GP-PLYP-D3(BJ)": 8.79}, {"member": "Rh(hfac)(CO)", "ωB97M-V": 8.61, "PBE0-D3(BJ)": 8.53, "r²SCAN-D4": 8.46, "B2GP-PLYP-D3(BJ)": 8.77}, {"member": "Rh(hfac)(CO)2", "ωB97M-V": 9.03, "PBE0-D3(BJ)": 9.01, "r²SCAN-D4": 9.01, "B2GP-PLYP-D3(BJ)": 9.33}], "agreement": {"margin": 0.05, "all methods": {"on_each_member's_sign": {"agree": 3, "disagree": 0}, "on_each_pair's_order": {"agree": 2, "disagree": 1}}, "PBE0-D3(BJ) against ωB97M-V": {"on_each_member's_sign": {"agree": 3, "disagree": 0}, "on_each_pair's_order": {"agree": 3, "disagree": 0}, "mean_difference": -0.0733, "mean_absolute_difference_as_percent_of_the_mean_size": 0.8, "mean_absolute_difference_in_changes_between_members_as_percent_of_their_mean_size": 23.8}, "r²SCAN-D4 against ωB97M-V": {"on_each_member's_sign": {"agree": 3, "disagree": 0}, "on_each_pair's_order": {"agree": 2, "disagree": 1}, "mean_difference": -0.193, "mean_absolute_difference_as_percent_of_the_mean_size": 2.2, "mean_absolute_difference_in_changes_between_members_as_percent_of_their_mean_size": 92.9}, "B2GP-PLYP-D3(BJ) against ωB97M-V": {"on_each_member's_sign": {"agree": 3, "disagree": 0}, "on_each_pair's_order": {"agree": 2, "disagree": 0, "too_close_to_tell": 1}, "mean_difference": 0.18, "mean_absolute_difference_as_percent_of_the_mean_size": 2.0, "mean_absolute_difference_in_changes_between_members_as_percent_of_their_mean_size": 52.4}}}, {"quantity": "the adiabatic ionisation energy, in eV", "methods_and_checks": ["Single points in PySCF, in a triple-zeta basis with diffuse functions (quadruple zeta for CCSD(T)), on ωB97X-D3(BJ) structures, with a shared spin–orbit shift and, unless the value is vertical, zero-point energy. A member may never have been made. Each ion has the lowest form that any start reached. Other isomers weren't searched for, and may lie lower. The check that follows covers only the members that are marked as within it. On 23 measured adiabatic ionisation energies of transition metals' compounds (small oxides, carbonyls, Cp compounds and three monofluorides), ωB97M-V is off by a mean of 0.22 eV (2.9%), which passes the limit of 5% that was set beforehand, as do its trends."], "members": [{"member": "Rh(hfac)", "note": "The singlet of Rh(hfac) lies too close to its triplet to be sure of its spin.", "ωB97M-V": 8.15, "PBE0-D3(BJ)": 8.01, "r²SCAN-D4": 7.82, "B2GP-PLYP-D3(BJ)": 8.18}, {"member": "Rh(hfac)(CO)", "ωB97M-V": 8.37, "PBE0-D3(BJ)": 8.36, "r²SCAN-D4": 8.39, "B2GP-PLYP-D3(BJ)": 8.6}, {"member": "Rh(hfac)(CO)2", "ωB97M-V": 8.7, "PBE0-D3(BJ)": 8.8, "r²SCAN-D4": 8.9, "B2GP-PLYP-D3(BJ)": 9.14}], "agreement": {"margin": 0.05, "all methods": {"on_each_member's_sign": {"agree": 3, "disagree": 0}, "on_each_pair's_order": {"agree": 3, "disagree": 0}}, "PBE0-D3(BJ) against ωB97M-V": {"on_each_member's_sign": {"agree": 3, "disagree": 0}, "on_each_pair's_order": {"agree": 3, "disagree": 0}, "mean_difference": -0.0167, "mean_absolute_difference_as_percent_of_the_mean_size": 1.0, "mean_absolute_difference_in_changes_between_members_as_percent_of_their_mean_size": 43.6}, "r²SCAN-D4 against ωB97M-V": {"on_each_member's_sign": {"agree": 3, "disagree": 0}, "on_each_pair's_order": {"agree": 3, "disagree": 0}, "mean_difference": -0.0367, "mean_absolute_difference_as_percent_of_the_mean_size": 2.2, "mean_absolute_difference_in_changes_between_members_as_percent_of_their_mean_size": 96.4}, "B2GP-PLYP-D3(BJ) against ωB97M-V": {"on_each_member's_sign": {"agree": 3, "disagree": 0}, "on_each_pair's_order": {"agree": 3, "disagree": 0}, "mean_difference": 0.233, "mean_absolute_difference_as_percent_of_the_mean_size": 2.8, "mean_absolute_difference_in_changes_between_members_as_percent_of_their_mean_size": 74.5}}}, {"quantity": "the adiabatic electron affinity, in eV", "methods_and_checks": ["Single points in PySCF, in a triple-zeta basis with diffuse functions (quadruple zeta for CCSD(T)), on ωB97X-D3(BJ) structures, with a shared spin–orbit shift and, unless the value is vertical, zero-point energy. A member may never have been made. Each ion has the lowest form that any start reached. Other isomers weren't searched for, and may lie lower. The check that follows covers only the members that are marked as within it. On 36 measured adiabatic electron affinities of transition metals' compounds (mostly oxides and carbonyls, with only two halides), ωB97M-V is off by a mean of 0.20 eV (9.8%), which passes the limit of 12% that was set beforehand, as do its trends."], "members": [{"member": "Rh(hfac)", "note": "In B2GP-PLYP-D3(BJ) the vertical affinity is above the adiabatic one, by up to 0.30 eV in electronic energy, which a method's own lowest structures and states couldn't give. These are single points on ωB97X-D3(BJ)'s, so at least one of the two values is poor there. The singlet of Rh(hfac) lies too close to its triplet to be sure of its spin. Its own record has more doubts.", "ωB97M-V": 1.54, "PBE0-D3(BJ)": 1.72, "r²SCAN-D4": 1.99, "B2GP-PLYP-D3(BJ)": 1.41}, {"member": "Rh(hfac)(CO)", "ωB97M-V": 2.26, "PBE0-D3(BJ)": 2.35, "r²SCAN-D4": 2.46, "B2GP-PLYP-D3(BJ)": 2.62}, {"member": "Rh(hfac)(CO)2", "ωB97M-V": 1.74, "PBE0-D3(BJ)": 1.88, "r²SCAN-D4": 2.02, "B2GP-PLYP-D3(BJ)": 1.8}], "agreement": {"margin": 0.05, "all methods": {"on_each_member's_sign": {"agree": 3, "disagree": 0}, "on_each_pair's_order": {"agree": 2, "disagree": 0, "too_close_to_tell": 1}}, "PBE0-D3(BJ) against ωB97M-V": {"on_each_member's_sign": {"agree": 3, "disagree": 0}, "on_each_pair's_order": {"agree": 3, "disagree": 0}, "mean_difference": 0.137, "mean_absolute_difference_as_percent_of_the_mean_size": 7.4, "mean_absolute_difference_in_changes_between_members_as_percent_of_their_mean_size": 12.5}, "r²SCAN-D4 against ωB97M-V": {"on_each_member's_sign": {"agree": 3, "disagree": 0}, "on_each_pair's_order": {"agree": 2, "disagree": 0, "too_close_to_tell": 1}, "mean_difference": 0.31, "mean_absolute_difference_as_percent_of_the_mean_size": 16.8, "mean_absolute_difference_in_changes_between_members_as_percent_of_their_mean_size": 34.7}, "B2GP-PLYP-D3(BJ) against ωB97M-V": {"on_each_member's_sign": {"agree": 3, "disagree": 0}, "on_each_pair's_order": {"agree": 3, "disagree": 0}, "mean_difference": 0.0967, "mean_absolute_difference_as_percent_of_the_mean_size": 9.9, "mean_absolute_difference_in_changes_between_members_as_percent_of_their_mean_size": 68.1}}}, {"quantity": "the peak of the total cross section for ionisation by electrons, in Å²", "methods_and_checks": ["The binary-encounter-Bethe (BEB) model, on PySCF's Hartree–Fock orbitals with its threshold moved to DFT's ionisation energy, or on G₀W₀'s levels from ωB97X-D3(BJ). Both have core potentials beyond Ne. On 1 measured peak cross section of a transition metal's compound, BEB on Hartree–Fock's levels is off by 0.30 Å² (2.0%), but that is too few to judge."], "members": [{"member": "Rh(hfac)", "note": "The singlet of Rh(hfac) lies too close to its triplet to be sure of its spin.", "BEB on Hartree–Fock's levels": 20.5, "BEB on G₀W₀'s levels": 25.0}, {"member": "Rh(hfac)(CO)", "BEB on Hartree–Fock's levels": 22.5, "BEB on G₀W₀'s levels": 27.4}, {"member": "Rh(hfac)(CO)2", "BEB on Hartree–Fock's levels": 24.3, "BEB on G₀W₀'s levels": 29.5}], "agreement": {"BEB on G₀W₀'s levels against BEB on Hartree–Fock's levels": {"on_each_member's_sign": {"agree": 3, "disagree": 0}, "on_each_pair's_order": {"agree": 3, "disagree": 0}, "mean_difference": 4.87, "mean_absolute_difference_as_percent_of_the_mean_size": 21.7, "mean_absolute_difference_in_changes_between_members_as_percent_of_their_mean_size": 18.4}}}, {"quantity": "the mean static electronic polarisability, in Å³", "methods_and_checks": ["ωB97M-V without its VV10 term, in PySCF, with all electrons in x2c-TZVPPall and diffuse functions. The polarisability is the electronic part alone, from the dipole in small static fields. The check that follows covers only the members that are marked as within it. On 16 measured polarisabilities (of hydrides, halides, three metallocenes and OsO4), ωB97M-V is off by a mean of 0.31 Å³ (3.6%), which passes the limit of 6% that was set beforehand, as do its trends."], "members": [{"member": "Rh(hfac)", "note": "The singlet of Rh(hfac) lies too close to its triplet to be sure of its spin.", "ωB97M-V": 15.3}, {"member": "Rh(hfac)(CO)", "ωB97M-V": 18.4}, {"member": "Rh(hfac)(CO)2", "ωB97M-V": 20.4}]}]}